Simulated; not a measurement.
{"formula": "Th3SnC", "space_group": "Cmcm", "property": "Mössbauer parameters", "of": {"nucleus": "119Sn"}, "method": {"name": "r²SCAN", "program": "dft", "known_error": "In our tests its isomer shifts missed 27 measured ones by 0.12 mm/s on average, and its splittings were typically a quarter off, and too large for tin(II)."}, "notes": ["The parameters are for atoms at rest. Velocities are for the γ ray of 23.87 keV. The splitting has the sign of eQVzz, for the excited level's tabulated quadrupole moment Q of −132 mb (Stone, IAEA, INDC(NDS)-0833, 2021).", "The isomer shift is against CaSnO₃ or SnO₂, from the density at the nucleus by a straight line that is fitted to the measured shifts of 27 sites. How well it ranks similar crystals hasn't been tested.", "Spin–orbit coupling is left out, which can move the gradients at and beside Th and Sn. In our tests it moved some heavy elements' by next to nothing, and Bi's in Bi₂Se₃ by over half."], "values": {"sites": {"Sn": {"isomer_shift_mm_per_s": 1.87, "quadrupole_splitting_mm_per_s": 0.53, "Vzz_1e21_V_per_m2": -6.29, "asymmetry": 0.24, "Vzz_axis": "along c"}}}, "structure": {"cell": {"a": 3.983, "b": 12.775, "c": 10.323}, "sites": [["Th", "4c", 0, 0.0454, 0.25], ["Th", "8f", 0, 0.3717, 0.0425], ["Sn", "4c", 0, 0.7517, 0.25], ["C", "4a", 0, 0, 0]], "relaxed_in": "r²SCAN", "starting_structure": "a calculated one from the Alexandria database"}, "ground_state": {"method": "r²SCAN", "program": "dft", "energy_above_hull_meV_per_atom": 30, "magnetic_order": "none"}, "notes_on_the_results": {"notes": ["By Löwdin's projections, Sn's valence shell holds 1.34 s and 2.99 p electrons, of which the p orbital along the axis of Vzz holds 1.05 electrons, and the two across it 0.97 each on average. These counts move charge from anions to cations, so they compare only between sites with like neighbours, and to about 0.03 electron. In our tests an imbalance of under 0.2 electron followed the gradient poorly. In a few test crystals an s electron was worth about +3.6 mm/s of shift, and a p electron −0.4."]}, "run_times": {"this_property": ["r²SCAN single point with electric field gradients, 2 runs (10 atoms): 26 s (800 k-points) and 31 s (1,470 k-points) on 16 vCPUs (Intel Xeon).", "r²SCAN single point (10 atoms, 432 k-points): 22 s on 16 vCPUs (Intel Xeon).", "Together these used 21 vCPU-minutes."]}}